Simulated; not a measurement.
{"formula": "CsAgBiCl6", "space_group": "C2", "property": "refractive index and optical absorption", "method": {"name": "r²SCAN+rVV10 by independent particles, moved to HSE06's gap, without excitons, local fields, phonons or spin–orbit coupling", "program": "dft", "known_error": "We have no test on magnets, and in our tests on 54 other crystals with direct gaps over 1.2 eV, it missed the refractive index measured below the gap by 3% on average."}, "notes": ["The onsets share the error of HSE06's gap. We have no test on such magnets, and in our tests on 44 magnetic insulators of 3d metals HSE06 missed the measured gap by 0.7 eV on average.", "The remaining notes are on the crystal's structure and ground state.", "Without a U, the gap in r²SCAN+rVV10 of a compound with moments on an open d shell can be several times too narrow.", "r²SCAN+rVV10 can choose the wrong magnetic order, or give one to a crystal that really has none."], "caution": "Some of these results are doubtful; see the notes after them.", "values": {"refractive_index_at_long_wavelengths": 1.87, "electronic_permittivity": 3.49, "refractive_index_at_589_nm": 1.92, "refractive_index_at_589_nm_by_polarisation": {"at 36° from a": 1.66, "at 39° from c": 2.01, "along b": 2.07}, "birefringence_at_long_wavelengths": 0.16, "birefringence_at_589_nm": 0.409, "abbe_number": null, "onset_of_direct_absorption_at_1_per_μm_eV": 1.66, "onset_above_band_gap_eV": 0.06, "onset_of_direct_absorption_at_10_per_μm_eV": 2.67, "direct_absorption_at_589_nm_per_μm": 0.56, "efficiency_of_an_ideal_solar_cell_0.5_μm_thick_by_direct_absorption_percent": 16.6}, "structure": {"cell": {"a": 7.125, "b": 11.625, "c": 7.58, "beta": 93.67}, "sites": [["Cs", "2a", 0, 0, 0], ["Ag", "2b", 0, 0.6842, 0.5], ["Bi", "2b", 0, 0.3428, 0.5], ["Cl", "4c", 0.1227, 0.5345, 0.7052], ["Cl", "4c", 0.1772, 0.2064, 0.7287], ["Cl", "4c", 0.177, 0.8324, 0.6785]], "relaxed_in": "r²SCAN+rVV10", "starting_structure": "a calculated one from the Alexandria database"}, "ground_state": {"method": "r²SCAN+rVV10", "program": "dft", "energy_above_hull_meV_per_atom": 80, "magnetic_order": "antiferromagnetic", "kind_of_order_is_decided_in_this_method": false}, "notes_on_the_results": {"notes": ["Every transition is moved up by 0.91 eV, which makes the least direct gap 1.66 eV, as in HSE06. The band gap in HSE06 is 1.60 eV, and without phonons nothing is absorbed between the two.", "The transition across r²SCAN+rVV10's least direct gap is forbidden or nearly so: its Kane energy 2|p|²/m is under 0.01 eV. No transition at that point up to 3.0 eV higher has a mean Kane energy of 1 eV.", "Up to 9 eV, the mean ε₂, smoothed by 0.1 eV, has 7 peaks, of which the lowest in energy and the most prominent are 1.4 at 2.8 eV, 2.7 at 3.8 eV, 4.6 at 5.7 eV and 4.8 at 6.9 eV.", "Light of 589 nm lies above the direct gap, so the index there is the real part of a complex one, which we haven't tested and which can change fast with the wavelength. The mean index rises by 0.1715 from 656 to 486 nm, for an Abbe number of 5.4, which doesn't count, since the crystal absorbs at or near those wavelengths.", "Sunlight (AM1.5G) offers 25.3 mA/cm² above the band gap of 1.60 eV, of which a film 500 nm thick on a mirror, with no reflection at its front, absorbs 14.0 by direct transitions. With only the radiative loss of a perfect absorber with that gap, a film's efficiency would be 16.6%. That is as uncertain as the absorption near the edge.", "The shift exceeds the gap that it corrects, so the strength of the absorption near the edge is uncertain. Where that absorption is strong, the index is uncertain too, even at long wavelengths. In a magnet one shift for all transitions is crude, and those within an ion's own shell, which colour many such crystals, are missing. If p, d or f levels of Bi form a band edge, spin–orbit coupling mixes them, which can brighten a weak or forbidden transition, though not one that parity forbids.", "The remaining notes are on the crystal's structure and ground state.", "The magnetic order is undecided, since the lowest states are too close to rank with confidence.", "The gap depends on the order: in r²SCAN+rVV10 and on the same k-points, another state, with a net moment of 1.0 μB per formula unit, has a gap that is 0.11 eV narrower."]}, "run_times": {"this_property": ["HSE06 single point with band energies (18 atoms, 12 k-points, bands at 3 k-points, spin-polarised): 80 s on 16 vCPUs (Intel Xeon).", "r²SCAN+rVV10 single point with independent-particle optics (18 atoms, 80 k-points, 20-point k-mesh for the optics, 192 bands, k·p interpolation between the k-points, spin-polarised): 2.1 min on 16 vCPUs (Intel Xeon).", "r²SCAN+rVV10 single point with independent-particle optics (18 atoms, 80 k-points, 1 k-point for the optics, 31 empty bands, spin-polarised): 36 s on 16 vCPUs (AMD EPYC).", "Together these used 65 vCPU-minutes."]}}